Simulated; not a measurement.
{"formula": "CaTiO3", "space_group": "Pm-3m", "property": "relaxed structure and ground state", "method": {"name": "SCAN", "program": "VASP 6.6.1", "in_general": "The crystal is relaxed with density functional theory in VASP, a plane-wave PAW code, using SCAN, a meta-GGA functional, with spin. DFT starts from a learned potential's guess (PET-MAD or PET-OMat) where that lies near the starting structure, and from the starting structure too where the guess goes far. A few collinear magnetic orders are tried wherever a moment survives, and the relaxation keeps the starting symmetry unless such an order lowers it. All this is at 0 K, for perfectly ordered crystals, without zero-point energy, spin–orbit coupling, a Hubbard U or long-range dispersion forces. VASP gives the energies, forces and stresses, and our own optimiser moves the atoms and the cell, with the stress corrected for the finite cutoff."}, "values": {"volume_Å3_per_atom": 11.37, "density_g_per_cm3": 3.97, "formation_energy_eV_per_atom": -3.422, "band_gap_eV": 2.34, "least_direct_gap_eV": 2.83, "magnetic_order": "none"}, "structure": {"cell": {"a": 3.845}, "sites": [["Ca", "1a", 0, 0, 0], ["Ti", "1b", 0.5, 0.5, 0.5], ["O", "3c", 0, 0.5, 0.5]], "relaxed_in": "SCAN", "starting_structure": "a calculated one from the Materials Project", "before_relaxation": {"space_group": "Pm-3m", "cell": {"a": 3.889}, "sites": [["Ca", "1a", 0, 0, 0], ["Ti", "1b", 0.5, 0.5, 0.5], ["O", "3c", 0, 0.5, 0.5]]}}, "notes_on_the_results": {"notes": ["Relaxed CaTiO₃: space group Pm-3m, 5 atoms in the primitive cell, 11.37 Å³ per atom, 3.97 g/cm³", "Neighbours: Ca has 12 O at 2.72 Å [CaO₁₂ cuboctahedron]. Ti has 6 O at 1.92 Å [TiO₆ octahedron]. O has 2 Ti at 1.92 Å (180° apart) and 4 Ca at 2.72 Å. The shortest Ca–Ti distance is 3.33 Å, Ca–Ca 3.84 Å and Ti–Ti 3.84 Å.", "Formation energy: −3.422 eV per atom, from fcc Ca (space group Fm-3m), ω-Ti (space group P6/mmm, ferrimagnetic in SCAN, unlike the real metal; SCAN puts this form 27 meV per atom lower than hcp Ti) and O₂ molecules.", "Magnetism: no moments survive from a start with parallel spins.", "Band gap (SCAN): 2.34 eV, indirect, from R to Γ. The least direct gap is 2.83 eV, at Γ."], "on_the_method": {"caveats": ["At room temperature the crystal is orthorhombic, so a measurement may be of that form and not of this one."]}}, "run_times": {"this_calculation": ["VASP, SCAN single point, 2 runs (5 atoms): 35 s (5×5×5 k-mesh, spin-polarised, light settings) and 56 s (500 k-points) on 4 vCPUs (Intel Xeon).", "The learned potential PET-OMat, finite-difference Hessian to precondition DFT's relaxation (5 atoms): 8 s on 4 vCPUs (AMD EPYC).", "VASP, SCAN relaxation (5 atoms, 5×5×5 k-mesh, 3 steps): 69 s on 4 vCPUs (Intel Xeon).", "VASP, SCAN single point with band energies (5 atoms, 256 k-points, bands at 89 k-points): 3.1 min on 4 vCPUs (Intel Xeon).", "Together these used 24 vCPU-minutes."]}}